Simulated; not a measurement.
{"material": "amorphous Hf₅₁Ti₂₇Si₂₂ oxide", "nominal_atomic_percent": {"Hf": 17.0, "O": 66.67, "Si": 7.33, "Ti": 9.0}, "how_its_cells_were_made": "The learned potential PET-MAD-S 1.6 cooled 6 melts of about 100 atoms (starting temperature 3800 to 4400 K) at 85 to 97 K/ps, with its pressure corrected to DFT's, to 45% of their starting temperature, and then to 300 K in a few ps. VASP, in r²SCAN+rVV10 without spin, then relaxed each glass's atoms and volume at 0 K. Springs kept the hot anions from pairing. So fast a quench leaves more disorder than a real glass has, and the composition may really crystallise or unmix.", "cell": "Number 2 of 6. One cell's values scatter about the glass's.", "atoms_in_the_cell": {"Hf": 17, "O": 68, "Si": 8, "Ti": 9}, "structure": {"method": "A learned potential's quench, last relaxed in r²SCAN+rVV10 by our DFT code.", "cubic_cell_side_angstrom": 10.766, "positions_angstrom": {"Hf": [[8.82, 8.85, 9.97], [7.74, 2.92, 7.19], [3.69, 9.93, 8.59], [10.57, 4.27, 6.27], [4.72, 4.72, 7.27], [4.77, 7.81, 5.99], [10.33, 0.91, 4.97], [6.28, 8.87, 1.87], [6.72, 3.86, 10.42], [9.91, 4.8, 1.81], [2.49, 6.03, 4.5], [7.58, 6.21, 7.5], [8.2, 8.65, 5.26], [4.88, 0.95, 1.12], [1.9, 1.04, 10.35], [6.74, 10.39, 7.6], [6.42, 0.24, 4.28]], "O": [[8.32, 5.18, 3.53], [9.14, 10.52, 0.56], [6.56, 4.37, 6.54], [2.76, 10.15, 2.52], [4.76, 0.57, 7.57], [2.81, 3.97, 4.06], [7.65, 4.43, 8.72], [8.21, 6.9, 9.4], [2.9, 4.89, 8.26], [3.81, 10.75, 10.54], [1.06, 4.05, 1.93], [6.05, 9.45, 5.8], [0.3, 4.82, 8.23], [10.56, 8.2, 10.18], [3.44, 8.62, 7.1], [8.31, 10.68, 5.45], [6.03, 4.44, 3.94], [5.26, 10.43, 2.71], [8.63, 2.61, 10.43], [1.99, 7.81, 0.85], [5.65, 9.33, 8.75], [10.31, 4.68, 10.66], [3.73, 5.69, 2.75], [7.8, 7.96, 0.76], [0.43, 4.59, 4.3], [10.02, 6.72, 2.11], [0.71, 2.35, 6.13], [8.31, 10.42, 8.93], [6.85, 1.89, 3.31], [1.4, 7.43, 3.42], [4.46, 8.03, 1.42], [4.06, 2.11, 2.73], [5.6, 6.62, 7.53], [3.24, 5.45, 0.11], [6.36, 1.56, 6.03], [4.0, 5.86, 5.75], [3.44, 2.35, 0.27], [9.87, 8.08, 4.43], [8.0, 5.14, 0.77], [7.35, 9.28, 3.47], [6.3, 6.74, 2.51], [1.89, 9.55, 9.63], [1.38, 5.92, 6.35], [8.94, 2.74, 5.3], [9.67, 0.48, 3.14], [9.17, 3.04, 2.5], [4.08, 2.98, 6.47], [4.21, 0.71, 4.99], [8.04, 8.27, 7.22], [1.7, 7.05, 8.96], [5.29, 4.24, 1.34], [7.06, 1.59, 8.53], [9.0, 5.39, 6.4], [5.98, 6.14, 10.52], [6.56, 10.38, 0.5], [10.48, 0.03, 6.81], [2.3, 0.8, 8.25], [6.32, 2.02, 0.28], [0.78, 0.7, 1.17], [10.76, 9.18, 2.14], [9.69, 2.88, 7.76], [6.88, 6.89, 5.08], [1.55, 3.08, 9.69], [4.99, 3.85, 9.21], [10.75, 1.31, 9.45], [3.69, 7.86, 4.2], [1.37, 10.59, 4.79], [1.19, 1.96, 3.64]], "Si": [[4.71, 1.55, 6.3], [1.39, 8.12, 10.15], [1.36, 3.55, 3.41], [10.63, 7.86, 3.03], [10.27, 10.68, 1.76], [6.87, 5.89, 3.76], [1.58, 5.79, 7.99], [7.52, 6.51, 0.07]], "Ti": [[7.98, 3.26, 3.74], [2.86, 8.38, 2.41], [10.41, 3.35, 9.54], [3.25, 3.88, 10.01], [0.59, 1.26, 7.68], [2.59, 0.63, 3.88], [4.5, 3.86, 2.98], [7.83, 0.97, 10.33], [4.58, 6.08, 1.14]]}}, "density": {"method": "The volume that VASP's r²SCAN+rVV10 gave after the learned potential's quench.", "known_error": "It was 4% from the measured density (root mean square) in 45 oxide glasses and dense films.", "g_per_cm3": 6.36}, "thermal_conductivity": {"method": "Calculated by the harmonic theory of Allen and Feldman, in r²SCAN+rVV10 without spin, by our plane-wave PAW DFT code. That relaxed the cell's atoms again at its volume, to 0.003 eV/Å, and found its force constants by perturbation theory, at 500 eV and Γ. They were interpolated to 4×4×4 wavevectors, with the long-ranged forces of the Born charges. A mode's diffusivity sums its couplings to the others by the heat flux, and we gave that sum's delta function a Gaussian's standard deviation of 1.2 meV, which is four spacings of the lower half of the modes. The modes have Bose–Einstein statistics, and the structure is frozen at every temperature. Anharmonicity, the long free paths of sound waves, any electrons' heat and a film's interfaces are left out.", "known_error": "It usually reads low, and it failed its check on films. For about 55 bulk oxide glasses at room temperature, it gave a median 0.8 of the measured value, and 0.65 to 1.1 for eight in ten. About a quarter of those were measured as diffusivities, which we multiplied by our own heat capacities. For 19 oxide and nitride films the median was 0.8 too, but that range was 0.5 to 1.6, and it predicted the changes between one laboratory's films no better than assuming none. In–Zn and In–Ga–Zn oxides read 0.45 to 0.75, and no oxide of Hf or Zr could be checked. Other temperatures are nearly unchecked, and the cold values can be much lower still, as Si₃N₄'s was at 100 K.", "cautions": ["Some of these results are doubtful; see the notes after them."], "at_300_k_w_per_m_k": 0.703, "along_x_y_and_z_at_300_k_w_per_m_k": [0.71, 0.706, 0.694], "by_temperature_w_per_m_k": {"100 K": 0.33, "150 K": 0.466, "200 K": 0.57, "250 K": 0.647, "300 K": 0.703, "400 K": 0.777, "500 K": 0.82, "600 K": 0.846}, "notes_on_the_results": {"cautions": ["In this cell, some interpolated modes away from Γ are imaginary, and are left out."]}}, "dielectric_response": {"method": "Perturbation theory in r²SCAN+rVV10 by our DFT code, on a shifted 2×2×2 mesh, with the ions' part from the harmonic modes at Γ. One soft mode can dominate that part in a cell.", "known_error": "These weren't themselves checked against measurements. In 356 oxide cells both constants were a median 2% above those of a method in VASP, whose static constant erred by about 25% against measured oxides. That one was 1.6 to 1.8 times too high for five of nine films with much La or Zr, and only 0.4 to 0.6 of the four highest measured constants, those of Nb₂O₅, SrTa₂O₆, LaLuO₃ and a bismuth borate.", "electronic_dielectric_constant": 4.03, "static_dielectric_constant": 17.0, "mean_born_charges_e": {"Hf": 4.9, "O": -2.26, "Si": 3.7, "Ti": 4.53}}, "run_times": ["r²SCAN+rVV10 relaxation, perturbation theory with a field and Allen–Feldman sums in our DFT code (102 atoms): 763 s on 16 vCPUs (AMD EPYC)."]}